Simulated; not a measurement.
{"formula": "SrCrF5", "space_group": "C2/c", "property": "refractive index and optical absorption", "method": {"name": "r²SCAN+U by independent particles, moved to HSE06's gap, without excitons, local fields, phonons or spin–orbit coupling", "program": "dft", "known_error": "We have no test on magnets, and in our tests on 54 other crystals with direct gaps over 1.2 eV, it missed the refractive index measured below the gap by 3% on average."}, "notes": ["In a magnet one shift for all transitions is crude, and those within an ion's own shell, which colour many such crystals, are missing.", "The onsets share the error of HSE06's gap. In our tests on 44 magnetic insulators of 3d metals, HSE06 missed the measured gap, mostly an edge of absorption, by 0.7 eV on average, and was usually too wide.", "Coordinates of k are in the reciprocal axes of the conventional cell.", "The remaining notes are on the crystal's structure and ground state.", "In our tests on five chlorides and bromides, the gap in r²SCAN with a U was up to 1.5 eV too narrow. We have tested no fluoride, whose gap may be several eV too narrow.", "r²SCAN+U can choose the wrong magnetic order, or give one to a crystal that really has none."], "caution": "Some of these results are doubtful; see the notes after them.", "structure": {"cell": {"a": 9.304, "b": 6.719, "c": 7.722, "beta": 114.6}, "sites": [["Sr", "4e", 0, 0.4531, 0.25], ["Cr", "4a", 0, 0, 0], ["F", "4e", 0, 0.0628, 0.25], ["F", "8f", 0.0124, 0.282, 0.9723], ["F", "8f", 0.2209, 0.0203, 0.613]], "relaxed_in": "r²SCAN+U (U = 1 eV on Cr)", "starting_structure": "a calculated one from the Alexandria database"}, "values": {"refractive_index_at_long_wavelengths": 1.46, "electronic_permittivity": 2.12, "refractive_index_at_589_nm": 1.46, "refractive_index_at_589_nm_by_polarisation": {"along c": 1.45, "along b": 1.46, "perpendicular to the bc plane": 1.48}, "birefringence_at_long_wavelengths": 0.034, "birefringence_at_589_nm": 0.036, "abbe_number": 74, "onset_of_direct_absorption_at_1_per_μm_eV": 6.86, "onset_above_band_gap_eV": 1.79, "onset_of_direct_absorption_at_10_per_μm_eV": 8.45, "direct_absorption_at_589_nm_per_μm": 0, "efficiency_of_an_ideal_solar_cell_0.5_μm_thick_by_direct_absorption_percent": 0.0}, "ground_state": {"method": "r²SCAN+U", "program": "dft", "energy_above_hull_meV_per_atom": 25, "magnetic_order": "antiferromagnetic"}, "notes_on_the_results": {"notes": ["Every transition is moved up by 1.80 eV, which makes the least direct gap 5.07 eV, as in HSE06. That is also its band gap.", "The transition across r²SCAN+U's least direct gap, at the zone-boundary point k = (1, 0, 0), is forbidden or nearly so: its Kane energy 2|p|²/m is under 0.01 eV. No transition at that point up to 3.0 eV higher has a mean Kane energy of 1 eV.", "Direct absorption that is under 1 per μm, but can still matter in a thick piece, begins at the least direct gap of 5.07 eV.", "Some polarisation reaches 1 per μm at 5.80 eV, but from 5.93 to 6.73 eV none does, and only at 7.73 eV do they all. The first polarisation lies along c and the last perpendicular to the bc plane, 89° apart. In between, the strongest absorption falls back to 0.00 per μm, at 6.50 eV.", "Up to 12 eV, the mean ε₂, smoothed, has peaks of 2.6 at 9.2 eV, 2.6 at 10.4 eV and 2.0 at 11.2 eV.", "A weaker band lies below the main absorption, and the onset at 1 per μm may be either's.", "The remaining notes are on the crystal's structure and ground state.", "The crystal lies 25 meV per atom above another structure of this formula, one built by analogy with a form of BaCrF₅, in space group P2_12_12_1.", "In rougher runs, whose k-points may differ, another magnetic order has nearly the lowest one's energy, and a gap in r²SCAN+U that is about 0.4 eV narrower."]}, "run_times": {"this_property": ["HSE06 single point with band energies (14 atoms, 30 k-points, bands at 6 k-points, spin-polarised): 38 s on 16 vCPUs (AMD EPYC).", "r²SCAN+U single point with independent-particle optics, 2 runs (14 atoms, 196 k-points, spin-polarised): 48 s (1 k-point for the optics, 44 empty bands) and 12 min (66 empty bands) on 16 vCPUs (AMD EPYC).", "Together these used 3.7 vCPU-hours."]}}